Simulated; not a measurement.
{"material": "amorphous SiO₂/largely crystalline HfO₂ with an oxide layer of 75% Nb and 25% Sr", "family": "dipole layers between amorphous silica and largely crystalline hafnia", "design": {"dopant": "Sr", "codopant": "Nb", "share": 75}, "added_cations_1e14_per_cm2": {"Nb": 5.44, "Sr": 1.81}, "method": "Learned potentials made this structure. NEP89 quenched the two films, and PET-MAD relaxed them, and then, with every mass set to 25 u, melted the middle of the stack at 5000 K, held it at 3200 K for 4.5 ps, cooled it to 1400 K in 9 ps and then to 100 K, and relaxed it. r²SCAN at 500 eV (PAW, Γ point, dipole correction) then relaxed it for up to 12 steps, towards 0.12 eV/Å. Atoms tagged 0 stayed where the potentials put them, and those tagged 2 moved as one body. The undoped stacks' and crystalline oxides' values were calculated beforehand in the DFT code, with the same PAW files. A threshold shift is the vacuum step of a blank, which is the same stack with a layer of HfO₂, less this stack's.", "check_against_measurements": "This method missed its check: for six elements, differences between mean shifts were 0.32 V off, where 0.25 was allowed and predicting no change gives 0.44. That supports a large change's direction, and not its size. The other quantities are unchecked. No measured shift was compared for Nb. Measured with Sr alone, in other stacks: the most negative of five caps of unknown dose (Kirsch et al., Applied Physics Letters, 2008), whose shifts were 0.25 to 0.6 V in size (Sivasubramani et al., VLSI Symposium 2007).", "limits": "There is no silicon channel, gate metal or fixed charge, and the layer was put at the interface by hand. The potentials have no explicit long-range electrostatics. PET-MAD's energies favour large dipoles more than r²SCAN's do, so it probably exaggerates differences between layers. The slab's free faces can set its gap. The melt's height is fixed by an assumed volume for each oxide, which the added thickness mostly repeats.", "note": "This is one small glass. Its step scatters from glass to glass by 0.6 to 1.2 V, depending on the layer, so only the mean of many is a prediction. A state's shares are as the DFT code divides it among the atoms, and another division would give other shares.", "zero_of_the_shifts": "The blank only adds HfO₂ to HfO₂, which should shift nothing, yet its vacuum step lies 0.26 ± 0.05 V from that of the stack with no layer, for an unknown cause. So the zero of these shifts is unsure by about that much, and those from the blank were mostly more negative than the measured ones.", "threshold_shift_of_all_cells_V": {"mean": -0.516, "standard_error": 0.071, "cells": 128, "mean_from_the_stack_with_no_layer": -0.252}, "r2SCAN": {"vacuum_step_hafnia_less_silica_eV": -1.708, "slab_gap_eV": 3.358, "highest_filled_state_shares": {"O": 0.93, "Si": 0.04, "Hf": 0.0, "Nb": 0.01, "Sr": 0.01}, "lowest_empty_state_shares": {"O": 0.3, "Si": 0.01, "Hf": 0.03, "Nb": 0.66, "Sr": 0.0}, "threshold_shift_V": 0.032, "largest_force_left_eV_per_angstrom": 0.389, "dopants": {"Nb": {"effective_coordination_number": 4.49, "oxygen_bond_angstrom": 1.909, "share_of_its_oxygens_on_Si": 0.35, "share_of_its_oxygens_on_Hf": 0.42}, "Sr": {"effective_coordination_number": 5.19, "oxygen_bond_angstrom": 2.5, "share_of_its_oxygens_on_Si": 0.33, "share_of_its_oxygens_on_Hf": 0.42}}, "Si_O_Si_bridges": 43, "oxygens_on_one_Si": 10, "O_O_bonds": 0}, "structure_from_the_learned_potentials": {"cell_angstrom": [10.5, 10.5, 30.0], "elements": "O O O O Si O O Si Si Si O O Si O O O O Si Si O O O O O Si Si O Si O O O O O Si Si Si O Si Si Si Si O O O O O O Si O O O O O O O O O O Si Si Si O O Si O O Si O O O Si O O O Hf O O Hf O O O Hf O O Hf O Hf Hf O O O O Hf Hf Hf O O O Hf Hf O O O O O O O Hf Hf Hf Hf O O Hf Hf O O O O Hf O O Hf Hf O Hf O Hf O O O Hf O O O O O O Hf O O O O O O O O Nb Nb Sr O O O O Sr O O O O Nb O Nb O Nb O O Nb O O", "tags": "0100101111100111011011101001101010000000011100100110101000010000011011102121121212222122211211122112222222111111122211111211211212121212222212111111111111111111111111111", "positions_angstrom": [[6.782, 2.084, 7.543], [4.879, 3.314, 16.408], [2.41, 1.189, 8.34], [6.141, 0.869, 5.303], [10.04, 6.908, 12.153], [6.708, 7.78, 6.572], [6.19, 4.431, 11.435], [0.043, 1.15, 11.431], [9.26, 6.185, 9.182], [6.735, 10.294, 13.376], [1.485, 3.528, 13.472], [4.824, 8.987, 5.424], [7.979, 6.825, 6.99], [5.04, 2.129, 11.988], [5.132, 6.031, 9.75], [8.243, 0.195, 12.986], [10.348, 5.186, 8.225], [2.431, 0.425, 9.761], [6.57, 5.728, 10.511], [9.706, 1.882, 7.946], [1.457, 1.325, 10.686], [7.844, 6.615, 15.21], [7.922, 5.356, 9.684], [5.014, 4.557, 7.74], [5.194, 0.786, 11.12], [10.426, 5.354, 6.61], [1.465, 5.712, 6.158], [0.075, 2.819, 13.772], [2.056, 9.383, 9.419], [2.702, 5.34, 8.435], [9.961, 6.702, 10.525], [10.083, 3.88, 6.053], [10.053, 2.415, 12.295], [9.359, 0.531, 8.78], [7.016, 2.098, 5.93], [4.957, 0.007, 6.031], [5.346, 5.989, 5.482], [6.513, 0.741, 8.4], [1.21, 9.049, 8.063], [5.143, 7.518, 6.091], [9.977, 2.309, 6.399], [6.805, 8.831, 14.087], [0.266, 10.38, 12.411], [9.805, 9.595, 14.807], [9.336, 6.486, 6.114], [7.905, 10.429, 8.419], [3.811, 0.286, 10.535], [2.366, 6.455, 7.308], [0.948, 1.643, 6.064], [5.798, 10.139, 12.07], [6.153, 1.151, 9.894], [7.331, 5.355, 7.179], [9.184, 8.307, 12.542], [8.602, 1.874, 5.59], [3.97, 3.728, 10.155], [1.222, 7.476, 7.854], [6.362, 3.542, 5.53], [3.753, 7.246, 6.954], [2.174, 0.802, 6.744], [4.783, 3.654, 11.578], [5.979, 4.816, 6.46], [10.334, 9.829, 8.339], [5.356, 10.391, 7.629], [4.13, 4.898, 9.056], [1.809, 9.721, 6.716], [1.032, 6.891, 12.604], [3.005, 3.546, 13.984], [3.577, 0.885, 5.924], [9.398, 0.862, 10.341], [3.829, 4.255, 12.739], [9.544, 9.735, 13.235], [8.545, 7.534, 8.309], [7.637, 5.658, 22.87], [9.237, 0.895, 17.296], [2.385, 6.777, 23.167], [2.368, 6.992, 21.04], [0.62, 4.455, 19.249], [9.387, 1.526, 23.168], [9.636, 9.57, 20.374], [7.634, 8.184, 22.678], [8.131, 7.285, 18.747], [4.135, 4.194, 24.267], [4.127, 2.937, 22.684], [5.885, 8.15, 24.63], [2.384, 1.528, 23.168], [2.199, 5.786, 17.328], [5.887, 6.776, 23.162], [4.134, 9.443, 24.265], [2.388, 5.343, 24.697], [1.694, 0.838, 17.075], [0.638, 1.364, 19.294], [0.632, 8.184, 22.681], [7.778, 8.245, 20.43], [2.512, 0.412, 18.987], [4.118, 3.139, 20.489], [5.888, 5.342, 24.69], [0.633, 2.934, 22.686], [7.578, 2.089, 19.127], [5.898, 0.796, 19.01], [5.886, 1.526, 23.167], [9.386, 2.898, 24.638], [2.383, 8.15, 24.636], [5.885, 0.09, 24.693], [2.386, 0.092, 24.694], [4.135, 0.411, 22.875], [7.635, 2.934, 22.683], [2.46, 4.255, 20.907], [9.48, 5.798, 19.015], [7.353, 3.3, 20.692], [0.793, 2.934, 20.594], [4.049, 8.296, 20.56], [9.27, 5.213, 17.088], [3.9, 7.166, 18.93], [0.635, 9.439, 24.265], [7.636, 9.438, 24.264], [9.386, 0.089, 24.695], [3.038, 4.735, 15.091], [4.5, 9.873, 19.47], [5.924, 7.568, 20.953], [9.144, 0.784, 19.359], [9.439, 7.031, 21.02], [7.636, 0.409, 22.876], [1.328, 7.626, 16.87], [2.326, 5.644, 19.405], [9.384, 8.147, 24.633], [0.644, 8.319, 20.622], [2.451, 1.734, 20.989], [7.637, 4.192, 24.263], [5.717, 4.326, 20.618], [9.384, 5.341, 24.692], [4.024, 1.786, 18.885], [0.636, 4.191, 24.27], [5.771, 1.707, 20.981], [5.884, 2.902, 24.635], [7.409, 9.995, 19.457], [0.636, 0.408, 22.875], [0.637, 5.656, 22.876], [2.384, 2.901, 24.64], [9.387, 6.775, 23.163], [4.127, 8.186, 22.681], [9.385, 1.961, 21.046], [4.134, 5.66, 22.876], [4.063, 10.316, 16.194], [10.48, 9.08, 17.124], [4.928, 6.41, 16.635], [6.935, 7.01, 11.429], [0.258, 1.566, 14.759], [4.213, 8.286, 17.208], [9.393, 5.553, 15.261], [8.039, 8.692, 16.577], [2.514, 9.046, 17.943], [0.296, 6.723, 15.346], [6.136, 0.89, 14.377], [2.949, 7.914, 15.703], [3.106, 6.741, 13.582], [8.729, 4.571, 20.272], [9.565, 3.812, 14.543], [3.551, 2.143, 14.486], [3.792, 4.386, 18.716], [4.902, 1.337, 15.74], [5.598, 6.332, 13.637], [7.155, 7.056, 13.349], [2.194, 9.549, 20.531], [0.145, 0.353, 16.248], [5.869, 8.89, 17.344], [8.968, 5.957, 13.036], [3.966, 4.862, 16.824], [0.685, 7.094, 18.944], [6.178, 1.148, 17.105]]}, "structure_after_r2SCAN": {"cell_angstrom": [10.5, 10.5, 30.0], "elements": "O O O O Si O O Si Si Si O O Si O O O O Si Si O O O O O Si Si O Si O O O O O Si Si Si O Si Si Si Si O O O O O O Si O O O O O O O O O O Si Si Si O O Si O O Si O O O Si O O O Hf O O Hf O O O Hf O O Hf O Hf Hf O O O O Hf Hf Hf O O O Hf Hf O O O O O O O Hf Hf Hf Hf O O Hf Hf O O O O Hf O O Hf Hf O Hf O Hf O O O Hf O O O O O O Hf O O O O O O O O Nb Nb Sr O O O O Sr O O O O Nb O Nb O Nb O O Nb O O", "tags": "0100101111100111011011101001101010000000011100100110101000010000011011102121121212222122211211122112222222111111122211111211211212121212222212111111111111111111111111111", "positions_angstrom": [[6.782, 2.084, 7.543], [5.089, 3.15, 16.675], [2.41, 1.189, 8.34], [6.141, 0.869, 5.303], [10.25, 6.953, 12.088], [6.708, 7.78, 6.572], [6.203, 4.341, 11.415], [0.097, 1.158, 11.478], [9.274, 6.178, 9.177], [6.724, 10.152, 13.418], [1.655, 3.42, 13.796], [4.824, 8.987, 5.424], [7.979, 6.825, 6.99], [5.006, 2.077, 11.99], [5.17, 6.002, 9.76], [8.212, 0.111, 12.994], [10.348, 5.186, 8.225], [2.454, 0.411, 9.76], [6.597, 5.656, 10.525], [9.706, 1.882, 7.946], [1.521, 1.298, 10.739], [8.237, 6.569, 15.227], [7.949, 5.329, 9.68], [5.014, 4.557, 7.74], [5.21, 0.741, 11.128], [10.426, 5.354, 6.61], [1.465, 5.712, 6.158], [0.212, 2.73, 13.956], [2.052, 9.378, 9.417], [2.702, 5.34, 8.435], [10.02, 6.695, 10.489], [10.083, 3.88, 6.053], [10.219, 2.411, 12.44], [9.359, 0.531, 8.78], [7.016, 2.098, 5.93], [4.957, 0.007, 6.031], [5.346, 5.989, 5.482], [6.513, 0.741, 8.4], [1.21, 9.049, 8.063], [5.143, 7.518, 6.091], [9.977, 2.309, 6.399], [6.823, 8.639, 14.011], [0.265, 10.379, 12.457], [9.752, 9.504, 14.819], [9.336, 6.486, 6.114], [7.905, 10.429, 8.419], [3.852, 0.227, 10.492], [2.366, 6.455, 7.308], [0.948, 1.643, 6.064], [5.779, 10.099, 12.106], [6.172, 1.13, 9.907], [7.331, 5.355, 7.179], [9.283, 8.262, 12.504], [8.602, 1.874, 5.59], [3.943, 3.753, 10.186], [1.222, 7.476, 7.854], [6.362, 3.542, 5.53], [3.753, 7.246, 6.954], [2.174, 0.802, 6.744], [4.773, 3.61, 11.597], [5.979, 4.816, 6.46], [10.334, 9.829, 8.339], [5.356, 10.391, 7.629], [4.13, 4.898, 9.056], [1.809, 9.721, 6.716], [1.272, 7.046, 12.413], [3.22, 3.481, 14.181], [3.577, 0.885, 5.924], [9.466, 0.909, 10.348], [3.886, 4.183, 12.831], [9.539, 9.689, 13.242], [8.545, 7.534, 8.309], [7.843, 5.547, 23.118], [9.348, 0.513, 17.555], [2.591, 6.666, 23.414], [2.574, 6.87, 21.302], [0.728, 4.361, 19.605], [9.593, 1.415, 23.416], [9.827, 9.427, 20.627], [7.841, 8.073, 22.926], [8.339, 7.252, 18.943], [4.341, 4.083, 24.514], [4.333, 2.826, 22.931], [6.092, 8.039, 24.877], [2.591, 1.418, 23.416], [2.402, 5.521, 17.572], [6.093, 6.665, 23.409], [4.341, 9.332, 24.512], [2.594, 5.232, 24.944], [1.678, 0.632, 17.194], [0.853, 1.191, 19.508], [0.838, 8.073, 22.928], [7.973, 8.11, 20.668], [2.691, 0.18, 18.979], [4.311, 2.957, 20.737], [6.095, 5.231, 24.938], [0.84, 2.824, 22.933], [7.744, 1.884, 19.354], [6.074, 0.622, 19.145], [6.092, 1.415, 23.414], [9.592, 2.788, 24.886], [2.589, 8.04, 24.884], [6.092, -0.021, 24.941], [2.593, -0.019, 24.942], [4.341, 0.3, 23.122], [7.841, 2.823, 22.93], [2.658, 4.109, 21.159], [9.695, 5.779, 19.15], [7.536, 3.144, 20.899], [1.03, 2.747, 20.838], [4.232, 8.167, 20.789], [10.028, 5.82, 17.103], [4.058, 7.001, 19.202], [0.841, 9.328, 24.513], [7.842, 9.328, 24.511], [9.592, -0.022, 24.943], [3.374, 4.677, 15.266], [4.666, 9.589, 19.461], [6.115, 7.462, 21.191], [9.327, 0.629, 19.603], [9.649, 6.845, 21.219], [7.842, 0.298, 23.124], [1.474, 7.306, 17.018], [2.521, 5.474, 19.671], [9.591, 8.036, 24.88], [0.871, 8.196, 20.863], [2.655, 1.605, 21.298], [7.843, 4.081, 24.511], [5.885, 4.147, 20.974], [9.591, 5.23, 24.94], [4.195, 1.582, 19.121], [0.842, 4.08, 24.517], [5.958, 1.538, 21.193], [6.091, 2.791, 24.882], [7.558, 9.851, 19.753], [0.842, 0.297, 23.123], [0.844, 5.545, 23.124], [2.59, 2.79, 24.888], [9.594, 6.664, 23.411], [4.333, 8.075, 22.928], [9.582, 1.912, 21.258], [4.341, 5.549, 23.123], [4.095, 10.393, 16.751], [10.662, 8.783, 16.985], [5.21, 6.223, 17.004], [7.01, 6.867, 11.52], [0.238, 1.458, 14.924], [4.377, 8.139, 17.518], [9.866, 5.642, 15.167], [8.191, 8.458, 16.762], [2.554, 8.805, 18.11], [0.93, 6.592, 15.081], [6.118, 0.598, 14.556], [3.255, 7.699, 15.991], [3.18, 6.702, 13.716], [8.54, 4.49, 19.945], [9.763, 3.814, 14.736], [3.788, 2.082, 14.677], [4.001, 4.223, 18.996], [5.061, 1.242, 16.01], [5.888, 6.039, 13.839], [7.342, 6.884, 13.417], [2.4, 9.431, 20.667], [0.171, 0.124, 16.33], [6.028, 8.792, 17.408], [9.351, 5.912, 13.066], [4.198, 4.723, 17.083], [0.958, 7.003, 19.19], [6.456, 1.028, 17.261]]}, "run_times": ["melt and quench of 2 cells with the learned potential PET-MAD, 64 runs (169 atoms): 2,205 to 4,944 s each on 4 vCPUs (AMD EPYC, Intel Xeon).", "r²SCAN relaxation, 128 runs (169 atoms): 111 to 1,099 s each on 16 vCPUs (AMD EPYC, Intel Xeon).", "HSE06 single point, 4 runs (169 atoms): 455 to 618 s each on 16 vCPUs (AMD EPYC)."]}